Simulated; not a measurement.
{"formula": "C8H6BrCl3O", "space_group": "P-1", "property": "spin–orbit splittings at the band edges", "method": {"name": "r²SCAN with spin–orbit coupling", "program": "dft", "known_error": "In our tests on 11 semiconductors with no atom heavier than tellurium, r²SCAN's split-off energies were typically 5% under the measured ones (in Carrier and Wei, arXiv:cond-mat/0403409), while its gaps are usually too narrow, and its spin splittings have had only one test against measurement (Sakano et al., arXiv:1205.3005)."}, "notes": ["The bands, and so the gap, were made self-consistent with spin–orbit coupling, with no atom moved.", "The crystal has an inversion, which with time reversal keeps every level twofold, so no band's spins are split.", "Coordinates of k are in the reciprocal axes of the conventional cell.", "The remaining notes are on the crystal's structure and ground state.", "In a crystal of molecules, the gap in r²SCAN+rVV10 was typically 35 to 45% narrower than by G₀W₀ in our tests."], "values": {"r²SCAN_gap_without_the_coupling_eV": 3.9, "r²SCAN_gap_with_the_coupling_eV": 3.9, "valence_top_at": "zone-boundary point k = (0.5, 0, −0.5)", "conduction_bottom_at": "zone-boundary point k = (0.5, −0.5, 0)", "valence_spin_splitting_meV": 0, "valence_spin_splitting_coefficient_α_eV_Å": 0, "conduction_spin_splitting_meV": 0, "conduction_spin_splitting_coefficient_α_eV_Å": 0}, "structure": {"cell": {"a": 3.891, "b": 8.457, "c": 14.895, "alpha": 90.47, "beta": 94.37, "gamma": 92.71}, "sites": [["C", "2i", 0.014, 0.3037, 0.258], ["C", "2i", -0.0111, 0.8462, 0.703], ["C", "2i", 0.0695, 0.6457, 0.8997], ["C", "2i", 0.1078, 0.5719, 0.6926], ["C", "2i", 0.1062, 0.8729, 0.6185], ["C", "2i", 0.2086, 0.8031, 0.9391], ["C", "2i", 0.2253, 0.5949, 0.6077], ["C", "2i", 0.2221, 0.7458, 0.572], ["H", "2i", 0.0039, 0.8811, 0.9524], ["H", "2i", 0.0915, 0.4165, 0.0539], ["H", "2i", 0.1054, 0.9902, 0.5901], ["H", "2i", 0.2774, 0.5711, 0.8831], ["H", "2i", 0.3145, 0.496, 0.5708], ["H", "2i", 0.396, 0.8622, 0.8986], ["O", "2i", 0.1594, 0.328, 0.1791], ["Br", "2i", 0.45, 0.7638, 0.0569], ["Cl", "2i", 0.0995, 0.3839, 0.7364], ["Cl", "2i", 0.1591, 0.9978, 0.2379], ["Cl", "2i", 0.36, 0.7752, 0.465]], "relaxed_in": "r²SCAN+rVV10", "starting_structure": "a measured one from the Crystallography Open Database"}, "ground_state": {"method": "r²SCAN+rVV10", "program": "dft", "energy_above_hull_meV_per_atom": 247, "magnetic_order": "none"}, "notes_on_the_results": {"notes": ["Without the coupling, neither edge is a threefold level that lies clear of the other bands, so no split-off energy is given.", "The remaining notes are on the crystal's structure and ground state.", "Its volume ends 8% smaller than in the measured structure from which it began. The calculation leaves out thermal and zero-point expansion."]}, "run_times": {"this_property": ["r²SCAN single point, 2 runs (38 atoms): 5 s (20 k-points) and 15 s (84 k-points) on 16 vCPUs (AMD EPYC).", "r²SCAN single point with band energies, 2 runs (38 atoms, 20 k-points): 21 s (bands at 99 k-points) and 21 s (bands at 45 k-points) on 16 vCPUs.", "r²SCAN+SOC single point with band energies (38 atoms, 20 k-points, with a search for the band edges over many further k-points): 16 s on 16 vCPUs (AMD EPYC).", "Together these used 21 vCPU-minutes."]}}